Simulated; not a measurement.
{"formula": "Pd3AgTe", "space_group": "P2_1/m", "property": "Bader charges", "method": {"name": "r²SCAN, with Bader's analysis of the density", "program": "our DFT code", "known_error": "In our tests on over 100 crystals, our DFT code's and VASP's mean charges of an element differed by 0.01 e in the median, and by about 0.3 e at most, in perchlorates, where our DFT code's match a calculation with all the electrons."}, "notes": ["A Bader charge is not an oxidation state: in a salt it's usually smaller, and in an alloy it also counts how the atoms share the space.", "Our own script averages the atoms' charges, and gives any maximum of the density on a bond between two like atoms of a non-metal or metalloid to those atoms.", "Electrons between the atoms, as in an electride, count as an atom's unless the density has a maximum there.", "The values leave out spin–orbit coupling."], "structure": {"cell": {"a": 4.917, "b": 4.782, "c": 7.571, "beta": 105.32}, "sites": [["Pd", "2e", -0.007, 0.25, 0.3917], ["Pd", "2e", 0.5914, 0.25, 0.6044], ["Pd", "2e", 0.8307, 0.25, 0.003], ["Ag", "2e", 0.4079, 0.25, 0.2026], ["Te", "2e", 0.1575, 0.25, 0.7676]], "relaxed_in": "r²SCAN", "starting_structure": "a calculated one from the Alexandria database"}, "values": {"mean_charges_e": {"Pd": -0.14, "Ag": 0.16, "Te": 0.27}, "mean_basin_volumes_Å3": {"Pd": 16.5, "Ag": 16.3, "Te": 19.9}}, "ground_state": {"method": "r²SCAN", "program": "our DFT code", "energy_above_hull_meV_per_atom": 34, "magnetic_order": "none"}, "run_times": {"this_property": ["Our DFT code, r²SCAN single point with Bader charges (10 atoms, 490 k-points): 17 s on 16 vCPUs (AMD EPYC)."]}}